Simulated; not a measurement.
{"formula": "CuWO4", "space_group": "P-1", "property": "the elastic constants, and the bulk, shear and Young's moduli", "method": {"name": "small strains, starting from the crystal as relaxed in MS2", "program": "VASP 6.6.1", "run_in": "MS2", "as_run": ["VASP strained the relaxed crystal, in MS2."], "by_quantity": ["bulk modulus: MS2, Hill's mean"], "in_general": "The cell is strained slightly along each independent direction, its atoms are relaxed, and the elastic constants are read from the stresses, in the ground state's own method and magnetic order. The moduli are Hill's means for a dense polycrystal at 0 K. They say how a perfect crystal gives at first, and nothing of when it yields or breaks. Our DFT code, VASP or ABINIT gives the forces and stresses, and our own scripts fit the constants to them. Outside our DFT code they also relax the atoms, and they correct VASP's stress for its cutoff."}, "notes": ["VASP strained the relaxed crystal, in MS2."], "caution": "Some of these results are doubtful; see the notes after them.", "structure": {"cell": {"a": 4.733, "b": 4.871, "c": 5.894, "alpha": 87.71, "beta": 81.86, "gamma": 86.85}, "sites": [["Cu", "2i", 0.0055, 0.2491, 0.3439], ["W", "2i", 0.4805, 0.2544, 0.8297], ["O", "2i", 0.2328, 0.9038, 0.3802], ["O", "2i", 0.2519, 0.4294, 0.6509], ["O", "2i", 0.284, 0.9474, 0.9126], ["O", "2i", 0.2857, 0.4299, 0.1202]], "relaxed_in": "MS2", "starting_structure": "a measured one from the Crystallography Open Database"}, "values": {"bulk_modulus_in_GPa": 108, "shear_modulus_in_GPa": 54, "Young's_modulus_in_GPa": 139}, "notes_on_the_results": {"notes": ["Elastic constants in GPa (atoms relaxed under strains of about 1%, x along a and y in the plane of a and b): C₁₁ = 180, C₁₂ = 106, C₁₃ = 101, C₂₂ = 287, C₂₃ = 107, C₃₃ = 187, C₄₄ = 75.1, C₅₅ = 54.7, C₆₆ = 74.0, C₁₄ = −8.0, C₁₅ = −54.6, C₁₆ = −39.3, C₂₄ = −22.8, C₂₅ = −20.7, C₂₆ = −59.5, C₃₄ = −30.9, C₃₅ = −51.7, C₃₆ = −11.1, C₄₅ = 5.7, C₄₆ = −0.4, C₅₆ = −4.7.", "A polycrystal, by Hill's mean: bulk modulus 108 GPa, shear modulus 53.9 GPa, Young's modulus 139 GPa, Poisson's ratio 0.29. The crystal is so anisotropic that the mean is only a rough guide, since Reuss's and Voigt's bounds put the bulk modulus between 73.0 and 143 GPa and the shear modulus between 44.4 and 63.4 GPa."]}, "run_times": {"this_calculation": ["The learned potential PET-OMat, finite-difference Hessian to precondition DFT's relaxation, 13 runs (24 atoms): 12 to 16 s each on 4 vCPUs (AMD EPYC), summing to 3.1 min.", "VASP, MS2 relaxation in a fixed cell for the elastic constants, 13 runs (24 atoms, 72 k-points, spin-polarised): from 18 min (3 steps) to 5.1 h (4 steps) on 32 vCPUs, summing to 12 h.", "Together these used 371 vCPU-hours."]}}